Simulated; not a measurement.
{"formula": "LaGaO3", "space_group": "R-3c", "property": "relaxed structure and formation energy", "method": {"name": "r²SCAN", "program": "dft", "known_error": "On oxides and halides in our tests, it missed measured formation enthalpies by 0.07 eV per atom and volumes by 1% on average. Its competing phases and elements may have used one too. Put on one zero, their energies agreed within 0.13 meV per atom in nine of ten, but about one magnetic run in fifty ended in another state."}, "notes": ["A learned potential took the relaxation's first steps, and DFT finished it. No distortion of lower symmetry was looked for, except any that an order of spins or orbitals brings, so the crystal may be unstable against one.", "The hull is built from a list of measured and predicted phases of these elements, in the same method. Most of those were relaxed by a learned potential and then loosely by DFT, which in a few left the potential's cell as it was.", "The formation energy is relative to double hcp La, α-Ga and O₂ molecules.", "The gap in r²SCAN is typically 20 to 30% too narrow, by our tests."], "values": {"formation_energy_eV_per_atom": -2.965, "energy_above_hull_meV_per_atom": 0, "cohesive_energy_eV_per_atom": 6.02, "band_gap_eV": 4.44, "gap_is_direct": false, "least_direct_gap_eV": 4.59, "density_g_per_cm3": 7.23, "volume_Å3_per_atom": 11.79, "magnetic_order": "none", "dimensions_of_bonding": 3, "is_polar": false, "nearest_neighbours_Å": {"Ga–O": 1.98, "La–O": 2.43}, "neighbours": {"La": "9 O (3 at 2.43 and 6 at 2.76 Å) [3 more O at 3.10 Å]", "Ga": "6 O at 1.98 Å [GaO₆ octahedron]", "O": "2 Ga at 1.98 Å (160° apart) and 3 La (1 at 2.43 and 2 at 2.76 Å)"}, "shortest_distances_of_other_pairs_Å": {"La–Ga": 3.34, "La–La": 3.89, "Ga–Ga": 3.89}, "lowest_mixture_of_other_formulas": [{"formula": "La3Ga5O12", "space_group": "Ia-3d", "share_of_atoms": 0.571, "formation_energy_eV_per_atom": -2.747, "structure_is_from": "the Materials Project"}, {"formula": "La4Ga2O9", "space_group": "P2_1/c", "share_of_atoms": 0.429, "formation_energy_eV_per_atom": -3.22, "structure_is_from": "the Materials Project"}], "energy_above_that_mixture_meV_per_atom": -15}, "measured": ["The measured melting point is 1971 K (quoted by Fratello et al., Journal of Crystal Growth, 2024).", "Measured on LaGaO3 (Pnma): band gap 4.4 eV.", "Measured on LaGaO3 (orthorhombic perovskite, Pnma): band gap 4.4 eV.", "Measured on LaGaO3 (perovskite, Pnma): density 7.208 g/cm³ (from unit-cell volume).", "Measured: volume 11.91 Å³/atom (diffraction)."], "structure": {"cell": {"a": 5.531, "c": 13.351}, "sites": [["La", "6a", 0, 0, 0.25], ["Ga", "6b", 0, 0, 0], ["O", "18e", 0.4389, 0, 0.25]], "relaxed_in": "r²SCAN", "before_relaxation": {"source": "a calculated one from the Materials Project", "space_group": "R-3c", "cell": {"a": 5.595, "c": 13.46}, "sites": [["La", "6a", 0, 0, 0.25], ["Ga", "6b", 0, 0, 0], ["O", "18e", 0.4309, 0, 0.25]]}}, "notes_on_the_results": {"notes": ["Through its 9 O, La shares faces with 2 Ga, edges with 6 La and 6 Ga, and corners with 6 La. Through its 6 O, Ga shares faces with 2 La, edges with 6 La, and corners with 6 Ga (Ga–O–Ga 160°).", "Another structure of this formula, a measured one (COD 1526869) in space group Pnma, lies 1 meV per atom below the crystal, which counts as a tie, and has nearly the same volume.", "The relaxed crystal is itself among the listed phases, one from the Materials Project, and the Materials Project or the COD lists a sample in its space group.", "No moments survive from a start with parallel spins.", "The band gap is indirect, from a point near k = (0.33, 0.33, 0) to Γ. The least direct gap lies at Γ. Here k is in the reciprocal axes of the conventional cell."]}, "run_times": {"relaxation_and_ground_state": ["r²SCAN single point, 2 runs (10 atoms): 16 s (7×7×7 k-mesh) and 22 s (80 k-points, spin-polarised) on 4 vCPUs.", "r²SCAN relaxation (10 atoms, 80 k-points, 5 steps): 12 s on 4 vCPUs (Intel Xeon Platinum 8259CL).", "r²SCAN single point with band energies, 2 runs (10 atoms, 80 k-points): 4 s (bands at 15 k-points) and 5 s (bands at 61 k-points) on 4 vCPUs (AMD EPYC 9R45).", "Together these used 3.9 vCPU-minutes."]}}